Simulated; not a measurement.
{"material": "amorphous SiO₂/largely crystalline HfO₂ with an oxide layer of 75% Ba and 25% La", "family": "dipole layers between amorphous silica and largely crystalline hafnia", "design": {"dopant": "Ba", "codopant": "La", "share": 25}, "added_cations_1e14_per_cm2": {"Ba": 5.44, "La": 1.81}, "method": "Learned potentials made this structure. NEP89 quenched the two films, and PET-MAD relaxed them, and then, with every mass set to 25 u, melted the middle of the stack at 5000 K, held it at 3200 K for 4.5 ps, cooled it to 1400 K in 9 ps and then to 100 K, and relaxed it. r²SCAN at 500 eV (PAW, Γ point, dipole correction) then relaxed it for up to 12 steps, towards 0.12 eV/Å. Atoms tagged 0 stayed where the potentials put them, and those tagged 2 moved as one body. The undoped stacks' and crystalline oxides' values were calculated beforehand in the DFT code, with the same PAW files. A threshold shift is the vacuum step of a blank, which is the same stack with a layer of HfO₂, less this stack's.", "check_against_measurements": "This method missed its check: for six elements, differences between mean shifts were 0.32 V off, where 0.25 was allowed and predicting no change gives 0.44. That supports a large change's direction, and not its size. The other quantities are unchecked. No measured shift was compared for Ba.", "limits": "There is no silicon channel, gate metal or fixed charge, and the layer was put at the interface by hand. The potentials have no explicit long-range electrostatics. PET-MAD's energies favour large dipoles more than r²SCAN's do, so it probably exaggerates differences between layers. The slab's free faces can set its gap. The melt's height is fixed by an assumed volume for each oxide, which the added thickness mostly repeats.", "note": "This is one small glass. Its step scatters from glass to glass by 0.6 to 1.2 V, depending on the layer, so only the mean of many is a prediction. A state's shares are as the DFT code divides it among the atoms, and another division would give other shares.", "zero_of_the_shifts": "The blank only adds HfO₂ to HfO₂, which should shift nothing, yet its vacuum step lies 0.26 ± 0.05 V from that of the stack with no layer, for an unknown cause. So the zero of these shifts is unsure by about that much, and those from the blank were mostly more negative than the measured ones.", "threshold_shift_of_all_cells_V": {"mean": -1.266, "standard_error": 0.076, "cells": 128, "mean_from_the_stack_with_no_layer": -1.001}, "r2SCAN": {"vacuum_step_hafnia_less_silica_eV": -0.256, "slab_gap_eV": 3.905, "highest_filled_state_shares": {"O": 0.85, "Si": 0.0, "Hf": 0.02, "Ba": 0.03, "La": 0.1}, "lowest_empty_state_shares": {"O": 0.67, "Si": 0.21, "Hf": 0.02, "Ba": 0.09, "La": 0.01}, "threshold_shift_V": -1.133, "largest_force_left_eV_per_angstrom": 0.091, "dopants": {"Ba": {"effective_coordination_number": 4.94, "oxygen_bond_angstrom": 2.642, "share_of_its_oxygens_on_Si": 0.43, "share_of_its_oxygens_on_Hf": 0.57}, "La": {"effective_coordination_number": 6.18, "oxygen_bond_angstrom": 2.446, "share_of_its_oxygens_on_Si": 0.25, "share_of_its_oxygens_on_Hf": 0.75}}, "Si_O_Si_bridges": 44, "oxygens_on_one_Si": 8, "O_O_bonds": 0}, "structure_from_the_learned_potentials": {"cell_angstrom": [10.5, 10.5, 30.0], "elements": "O O O Si O O Si Si O O O O O O Si O O Si Si O O O Si O O Si Si Si Si O O O Si Si O O O O O O O O O Si O Si O O O O O O Si Si Si O Si O Si O Si O O Si O Si Si O O O O O O O Hf O O O Hf O O O Hf O O O O Hf Hf Hf O Hf Hf Hf O Hf Hf O Hf O Hf Hf O O O Hf Hf O O O O O Hf O O O Hf O O O Hf Hf O Hf O Hf Hf O O O O O O O O O Hf O O O O O O O O O O O Ba Ba Ba Ba O Ba O La La Ba O O O", "tags": "00101011101100111000011000001111010101111000110011001100011111110000110021212221121112122211212111211121221221111212221222212111111222112222121211111111111111111", "positions_angstrom": [[1.993, 1.491, 9.044], [4.124, 2.274, 7.648], [0.634, 9.913, 11.998], [9.264, 4.665, 6.123], [8.846, 9.527, 10.593], [5.684, 2.677, 5.616], [4.458, 9.715, 9.718], [2.36, 5.079, 10.587], [7.754, 1.25, 10.061], [8.797, 4.752, 7.678], [3.941, 7.569, 15.185], [1.045, 5.657, 9.764], [2.145, 7.383, 8.108], [10.11, 0.345, 8.8], [6.35, 4.532, 10.81], [4.843, 7.629, 12.692], [3.188, 3.831, 9.851], [0.971, 0.713, 8.037], [4.201, 2.12, 6.042], [4.209, 0.537, 5.68], [8.827, 8.846, 6.133], [5.875, 2.978, 10.964], [8.62, 0.069, 9.367], [0.707, 1.694, 6.754], [6.186, 9.282, 6.112], [2.077, 8.446, 6.875], [9.853, 7.606, 6.443], [4.667, 9.713, 6.5], [6.408, 1.439, 10.93], [5.039, 9.745, 14.235], [7.639, 4.803, 11.754], [6.645, 4.708, 9.23], [0.854, 7.152, 9.072], [8.976, 3.886, 11.574], [7.365, 2.613, 7.747], [3.126, 6.525, 10.751], [4.688, 10.034, 8.089], [3.033, 9.736, 10.539], [1.005, 5.852, 14.174], [0.706, 8.278, 10.163], [2.708, 0.978, 12.625], [10.065, 7.369, 8.069], [2.804, 2.816, 5.469], [7.881, 3.848, 8.664], [5.307, 0.41, 10.412], [7.782, 1.922, 13.504], [1.689, 9.894, 7.48], [1.978, 3.761, 7.746], [10.179, 4.65, 12.354], [5.366, 5.676, 11.264], [3.549, 8.567, 6.2], [7.71, 10.076, 8.136], [2.308, 10.095, 12.02], [1.075, 4.419, 13.329], [2.926, 2.761, 8.614], [8.186, 3.61, 5.45], [1.425, 3.113, 6.36], [5.073, 8.229, 10.122], [4.073, 8.523, 13.902], [8.484, 0.803, 14.377], [4.567, 7.081, 11.179], [8.818, 2.503, 12.376], [6.689, 1.081, 12.492], [10.176, 8.82, 11.254], [9.304, 6.249, 5.706], [7.235, 2.443, 6.124], [7.643, 9.903, 6.526], [7.726, 0.898, 5.834], [8.922, 3.593, 9.949], [2.169, 4.515, 12.103], [0.268, 4.088, 5.79], [0.856, 7.983, 5.891], [8.283, 4.859, 24.497], [1.475, 6.864, 19.124], [1.739, 3.106, 24.121], [9.438, 4.868, 20.906], [8.281, 1.359, 24.493], [0.268, 10.107, 22.736], [9.654, 8.356, 23.023], [4.197, 1.407, 20.803], [9.326, 8.379, 14.711], [0.266, 3.108, 22.734], [9.679, 6.711, 13.889], [6.599, 0.15, 19.119], [9.373, 6.556, 18.788], [2.99, 10.114, 22.538], [4.24, 4.818, 20.897], [1.74, 10.107, 24.124], [1.74, 6.605, 24.117], [6.99, 6.606, 24.125], [9.286, 10.013, 18.735], [2.75, 3.101, 20.459], [4.406, 8.359, 23.02], [2.909, 10.212, 20.416], [3.034, 8.359, 24.49], [8.033, 9.947, 20.28], [8.224, 6.684, 20.435], [9.463, 8.357, 20.89], [6.987, 3.106, 24.122], [1.619, 1.366, 20.681], [8.093, 3.276, 20.372], [0.285, 4.9, 19.152], [0.591, 1.358, 24.55], [6.997, 8.165, 20.006], [3.034, 4.856, 24.488], [9.654, 1.357, 23.022], [0.186, 1.215, 19.137], [5.843, 8.36, 24.55], [5.516, 3.106, 22.732], [3.88, 10.269, 18.711], [6.494, 2.838, 19.258], [1.32, 3.058, 18.986], [5.076, 1.415, 18.657], [2.992, 6.608, 22.534], [8.26, 5.693, 14.623], [5.518, 6.608, 22.735], [4.401, 1.356, 23.022], [0.593, 4.86, 24.547], [1.21, 9.786, 19.45], [8.242, 10.107, 22.539], [6.989, 10.107, 24.122], [9.652, 4.857, 23.022], [8.284, 8.357, 24.495], [5.453, 4.697, 18.886], [0.593, 8.354, 24.548], [3.053, 6.475, 20.369], [0.071, 8.331, 18.634], [1.158, 3.198, 14.334], [4.183, 6.339, 18.695], [4.594, 1.622, 16.777], [6.958, 5.118, 20.213], [8.24, 6.607, 22.539], [0.268, 6.606, 22.728], [5.842, 4.857, 24.547], [9.076, 1.362, 20.737], [1.711, 4.879, 20.635], [4.405, 4.857, 23.018], [5.84, 1.356, 24.548], [2.987, 3.102, 22.535], [3.033, 1.358, 24.498], [3.925, 3.245, 18.779], [8.238, 3.11, 22.538], [3.774, 8.35, 20.856], [5.52, 10.108, 22.729], [2.662, 8.914, 13.159], [6.906, 2.988, 14.301], [9.336, 3.278, 18.85], [0.695, 4.859, 17.191], [0.303, 10.373, 15.059], [4.479, 1.732, 14.205], [5.508, 8.484, 17.921], [8.636, 3.797, 16.336], [0.739, 8.344, 16.848], [7.36, 9.154, 13.294], [6.394, 5.068, 17.25], [2.198, 6.493, 16.431], [2.291, 2.949, 16.748], [5.648, 5.35, 14.806], [9.505, 7.635, 12.089], [0.568, 1.272, 17.225], [3.441, 4.647, 15.895]]}, "structure_after_r2SCAN": {"cell_angstrom": [10.5, 10.5, 30.0], "elements": "O O O Si O O Si Si O O O O O O Si O O Si Si O O O Si O O Si Si Si Si O O O Si Si O O O O O O O O O Si O Si O O O O O O Si Si Si O Si O Si O Si O O Si O Si Si O O O O O O O Hf O O O Hf O O O Hf O O O O Hf Hf Hf O Hf Hf Hf O Hf Hf O Hf O Hf Hf O O O Hf Hf O O O O O Hf O O O Hf O O O Hf Hf O Hf O Hf Hf O O O O O O O O O Hf O O O O O O O O O O O Ba Ba Ba Ba O Ba O La La Ba O O O", "tags": "00101011101100111000011000001111010101111000110011001100011111110000110021212221121112122211212111211121221221111212221222212111111222112222121211111111111111111", "positions_angstrom": [[1.993, 1.491, 9.044], [4.124, 2.274, 7.648], [0.583, 9.948, 11.923], [9.264, 4.665, 6.123], [8.81, 9.533, 10.565], [5.684, 2.677, 5.616], [4.44, 9.697, 9.696], [2.331, 5.077, 10.558], [7.731, 1.272, 10.03], [8.797, 4.752, 7.678], [3.926, 7.682, 15.121], [1.015, 5.646, 9.732], [2.145, 7.383, 8.108], [10.11, 0.345, 8.8], [6.296, 4.52, 10.763], [4.77, 7.646, 12.631], [3.187, 3.841, 9.838], [0.971, 0.713, 8.037], [4.201, 2.12, 6.042], [4.209, 0.537, 5.68], [8.827, 8.846, 6.133], [5.806, 2.965, 10.887], [8.611, 0.092, 9.358], [0.707, 1.694, 6.754], [6.186, 9.282, 6.112], [2.077, 8.446, 6.875], [9.853, 7.606, 6.443], [4.667, 9.713, 6.5], [6.373, 1.439, 10.886], [4.987, 9.836, 14.086], [7.573, 4.77, 11.719], [6.633, 4.713, 9.194], [0.854, 7.152, 9.072], [8.93, 3.885, 11.56], [7.365, 2.613, 7.747], [3.082, 6.532, 10.707], [4.688, 10.034, 8.089], [3.001, 9.713, 10.47], [0.955, 5.892, 14.096], [0.701, 8.29, 10.142], [2.634, 1.048, 12.442], [10.065, 7.369, 8.069], [2.804, 2.816, 5.469], [7.881, 3.848, 8.664], [5.296, 0.372, 10.403], [7.723, 1.932, 13.464], [1.689, 9.894, 7.48], [1.978, 3.761, 7.746], [10.12, 4.693, 12.292], [5.314, 5.669, 11.219], [3.549, 8.567, 6.2], [7.71, 10.076, 8.136], [2.256, 10.13, 11.923], [1.0, 4.464, 13.266], [2.926, 2.761, 8.614], [8.186, 3.61, 5.45], [1.425, 3.113, 6.36], [5.053, 8.204, 10.062], [4.024, 8.603, 13.815], [8.386, 0.807, 14.349], [4.526, 7.079, 11.127], [8.797, 2.506, 12.366], [6.656, 1.098, 12.439], [10.145, 8.827, 11.21], [9.304, 6.249, 5.706], [7.235, 2.443, 6.124], [7.643, 9.903, 6.526], [7.726, 0.898, 5.834], [8.911, 3.588, 9.934], [2.128, 4.524, 12.067], [0.268, 4.088, 5.79], [0.856, 7.983, 5.891], [8.056, 4.972, 24.216], [1.266, 6.982, 18.903], [1.512, 3.219, 23.84], [9.232, 4.983, 20.631], [8.054, 1.473, 24.212], [0.041, 10.22, 22.455], [9.427, 8.47, 22.742], [3.999, 1.517, 20.52], [9.282, 8.484, 14.579], [0.039, 3.222, 22.453], [9.634, 6.784, 13.84], [6.41, 0.271, 18.839], [9.183, 6.656, 18.507], [2.764, 10.227, 22.257], [4.049, 4.937, 20.606], [1.513, 10.22, 23.843], [1.513, 6.719, 23.836], [6.764, 6.72, 23.844], [9.087, 10.107, 18.457], [2.559, 3.208, 20.188], [4.179, 8.472, 22.739], [2.711, 10.312, 20.14], [2.807, 8.472, 24.209], [7.834, 10.046, 19.997], [8.024, 6.796, 20.151], [9.251, 8.461, 20.61], [6.76, 3.219, 23.841], [1.429, 1.468, 20.425], [7.884, 3.392, 20.099], [0.1, 5.012, 18.922], [0.364, 1.471, 24.269], [6.812, 8.269, 19.67], [2.807, 4.969, 24.207], [9.427, 1.47, 22.741], [-0.011, 1.315, 18.914], [5.616, 8.474, 24.269], [5.289, 3.219, 22.451], [3.674, 10.37, 18.432], [6.305, 2.96, 18.955], [1.112, 3.163, 18.752], [4.883, 1.517, 18.402], [2.765, 6.722, 22.253], [8.106, 5.857, 14.445], [5.291, 6.722, 22.454], [4.174, 1.469, 22.741], [0.366, 4.973, 24.266], [1.001, 9.88, 19.215], [8.015, 10.22, 22.258], [6.762, 10.22, 23.841], [9.425, 4.971, 22.742], [8.057, 8.47, 24.214], [5.255, 4.808, 18.616], [0.366, 8.468, 24.267], [2.86, 6.593, 20.106], [-0.122, 8.437, 18.358], [1.009, 3.198, 14.214], [3.956, 6.452, 18.391], [4.409, 1.695, 16.52], [6.759, 5.23, 19.929], [8.013, 6.72, 22.258], [0.041, 6.72, 22.447], [5.615, 4.97, 24.266], [8.87, 1.466, 20.462], [1.524, 4.989, 20.383], [4.178, 4.97, 22.737], [5.613, 1.47, 24.267], [2.76, 3.216, 22.254], [2.806, 1.472, 24.217], [3.732, 3.351, 18.502], [8.011, 3.224, 22.257], [3.584, 8.46, 20.58], [5.293, 10.221, 22.448], [2.606, 8.977, 13.084], [6.84, 3.036, 14.193], [9.148, 3.388, 18.605], [0.556, 4.979, 16.964], [0.274, 10.48, 14.89], [4.397, 1.839, 14.012], [5.332, 8.616, 17.59], [8.454, 3.947, 16.182], [0.666, 8.437, 16.619], [7.305, 9.158, 13.222], [6.204, 5.217, 16.995], [2.173, 6.583, 16.365], [2.099, 3.034, 16.524], [5.492, 5.416, 14.553], [9.481, 7.624, 12.012], [0.391, 1.36, 17.01], [3.293, 4.709, 15.612]]}, "run_times": ["melt and quench of 2 cells with the learned potential PET-MAD, 64 runs (161 atoms): 2,527 to 5,559 s each on 4 vCPUs (AMD EPYC, Intel Xeon).", "r²SCAN relaxation, 128 runs (161 atoms): 138 to 1,475 s each on 16 vCPUs (AMD EPYC, Intel Xeon).", "HSE06 single point, 4 runs (161 atoms): 414 to 770 s each on 16 vCPUs (AMD EPYC, Intel Xeon)."]}